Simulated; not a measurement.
{"formula": "Ba2As2O7", "space_group": "P-1", "property": "electric field gradients and quadrupole couplings", "method": {"name": "r²SCAN", "program": "dft", "known_error": "In our tests on 74 crystals, 83 quadrupole couplings of various elements lay typically 10% from the measured ones, and within 25% four times in five, though small ones can be far off."}, "notes": ["The gradients are for atoms at rest. Vzz is the tensor's principal value of largest size. A coupling is the size of eQVzz/h, for the isotope's tabulated quadrupole moment Q (Stone, IAEA, INDC(NDS)-0833, 2021). A site's number counts its element's sites in the structure's order.", "The remaining notes are on the crystal's structure and ground state.", "The gap in r²SCAN is typically 20 to 30% too narrow, by our tests."], "caution": "Some of these results are doubtful; see the notes after them.", "structure": {"cell": {"a": 7.419, "b": 7.428, "c": 13.404, "alpha": 86.84, "beta": 82.93, "gamma": 89.55}, "sites": [["Ba", "2i", 0.1249, 0.1494, 0.3615], ["Ba", "2i", 0.2667, 0.2637, 0.6524], ["Ba", "2i", 0.2848, 0.8294, 0.8606], ["Ba", "2i", 0.3334, 0.5864, 0.1565], ["As", "2i", 0.1936, 0.3408, 0.9135], ["As", "2i", 0.2014, 0.0743, 0.1075], ["As", "2i", 0.2012, 0.6826, 0.4105], ["As", "2i", 0.3995, 0.7323, 0.6044], ["O", "2i", 0.025, 0.0139, 0.1925], ["O", "2i", 0.0237, 0.8156, 0.4474], ["O", "2i", 0.0318, 0.4262, 0.8502], ["O", "2i", 0.0868, 0.2072, 0.019], ["O", "2i", 0.1324, 0.5069, 0.3535], ["O", "2i", 0.2553, 0.8939, 0.6461], ["O", "2i", 0.285, 0.5986, 0.5234], ["O", "2i", 0.3047, 0.9036, 0.0495], ["O", "2i", 0.319, 0.4993, 0.9573], ["O", "2i", 0.3343, 0.2017, 0.846], ["O", "2i", 0.3388, 0.21, 0.1601], ["O", "2i", 0.3619, 0.802, 0.3381], ["O", "2i", 0.4075, 0.1992, 0.4615], ["O", "2i", 0.422, 0.5827, 0.7006]], "relaxed_in": "r²SCAN", "starting_structure": "a calculated one from the Materials Project"}, "values": {"sites": {"Ba1": {"Vzz_1e21_V_per_m2": -11.0, "asymmetry": 0.67, "isotope": "137Ba", "quadrupole_coupling_size_MHz": 62.9, "highest_NQR_line_MHz": 33.7}, "Ba2": {"Vzz_1e21_V_per_m2": -11.0, "asymmetry": 0.25, "isotope": "137Ba", "quadrupole_coupling_size_MHz": 63.0, "highest_NQR_line_MHz": 31.8}, "Ba3": {"Vzz_1e21_V_per_m2": 8.58, "asymmetry": 0.91, "isotope": "137Ba", "quadrupole_coupling_size_MHz": 48.9, "highest_NQR_line_MHz": 27.7}, "Ba4": {"Vzz_1e21_V_per_m2": 2.91, "asymmetry": 0.5, "isotope": "137Ba", "quadrupole_coupling_size_MHz": 16.6, "highest_NQR_line_MHz": 8.66}, "As1": {"Vzz_1e21_V_per_m2": 13.9, "asymmetry": 0.33, "Vzz_axis": "towards a neighbouring O", "isotope": "75As", "quadrupole_coupling_size_MHz": 105, "highest_NQR_line_MHz": 53.2}, "As2": {"Vzz_1e21_V_per_m2": 14.4, "asymmetry": 0.25, "Vzz_axis": "towards a neighbouring O", "isotope": "75As", "quadrupole_coupling_size_MHz": 108, "highest_NQR_line_MHz": 54.6}, "As3": {"Vzz_1e21_V_per_m2": 13.4, "asymmetry": 0.24, "Vzz_axis": "towards a neighbouring O", "isotope": "75As", "quadrupole_coupling_size_MHz": 101, "highest_NQR_line_MHz": 51.0}, "As4": {"Vzz_1e21_V_per_m2": 15.5, "asymmetry": 0.27, "Vzz_axis": "towards a neighbouring O", "isotope": "75As", "quadrupole_coupling_size_MHz": 117, "highest_NQR_line_MHz": 59.1}, "O1": {"Vzz_1e21_V_per_m2": 12.7, "asymmetry": 0.16, "isotope": "17O", "quadrupole_coupling_size_MHz": 7.89, "highest_NQR_line_MHz": 2.35}, "O2": {"Vzz_1e21_V_per_m2": 12.2, "asymmetry": 0.07, "isotope": "17O", "quadrupole_coupling_size_MHz": 7.56, "highest_NQR_line_MHz": 2.27}, "O3": {"Vzz_1e21_V_per_m2": 13.4, "asymmetry": 0.13, "isotope": "17O", "quadrupole_coupling_size_MHz": 8.32, "highest_NQR_line_MHz": 2.49}, "O4": {"Vzz_1e21_V_per_m2": 13.2, "asymmetry": 0.75, "isotope": "17O", "quadrupole_coupling_size_MHz": 8.19, "highest_NQR_line_MHz": 2.26}, "O5": {"Vzz_1e21_V_per_m2": 13.1, "asymmetry": 0.09, "isotope": "17O", "quadrupole_coupling_size_MHz": 8.08, "highest_NQR_line_MHz": 2.42}, "O6": {"Vzz_1e21_V_per_m2": 12.7, "asymmetry": 0.21, "isotope": "17O", "quadrupole_coupling_size_MHz": 7.88, "highest_NQR_line_MHz": 2.34}, "O7": {"Vzz_1e21_V_per_m2": 13.2, "asymmetry": 0.74, "isotope": "17O", "quadrupole_coupling_size_MHz": 8.16, "highest_NQR_line_MHz": 2.25}, "O8": {"Vzz_1e21_V_per_m2": 13.5, "asymmetry": 0.16, "isotope": "17O", "quadrupole_coupling_size_MHz": 8.36, "highest_NQR_line_MHz": 2.49}, "O9": {"Vzz_1e21_V_per_m2": 12.6, "asymmetry": 0.12, "isotope": "17O", "quadrupole_coupling_size_MHz": 7.8, "highest_NQR_line_MHz": 2.33}, "O10": {"Vzz_1e21_V_per_m2": 12.7, "asymmetry": 0.12, "isotope": "17O", "quadrupole_coupling_size_MHz": 7.83, "highest_NQR_line_MHz": 2.34}, "O11": {"Vzz_1e21_V_per_m2": 12.6, "asymmetry": 0.09, "isotope": "17O", "quadrupole_coupling_size_MHz": 7.83, "highest_NQR_line_MHz": 2.34}, "O12": {"Vzz_1e21_V_per_m2": 13.0, "asymmetry": 0.1, "isotope": "17O", "quadrupole_coupling_size_MHz": 8.04, "highest_NQR_line_MHz": 2.41}, "O13": {"Vzz_1e21_V_per_m2": 13.6, "asymmetry": 0.18, "isotope": "17O", "quadrupole_coupling_size_MHz": 8.44, "highest_NQR_line_MHz": 2.52}, "O14": {"Vzz_1e21_V_per_m2": 13.0, "asymmetry": 0.2, "isotope": "17O", "quadrupole_coupling_size_MHz": 8.04, "highest_NQR_line_MHz": 2.39}}}, "ground_state": {"method": "r²SCAN", "program": "dft", "energy_above_hull_meV_per_atom": 0, "magnetic_order": "none"}, "notes_on_the_results": {"notes": ["By Löwdin's projections, As1's p orbital along the axis of Vzz holds 0.67 electrons, and the two across it 0.67 each on average; As2's p orbital along the axis of Vzz holds 0.67 electrons, and the two across it 0.67 each on average; As4's p orbital along the axis of Vzz holds 0.68 electrons, and the two across it 0.67 each on average. These counts move charge from anions to cations, so they compare only between sites with like neighbours, and to about 0.03 electron. In our tests an imbalance of under 0.2 electron followed the gradient poorly.", "Where the asymmetry is near 1, Vzz's sign and axis say little."]}, "run_times": {"this_property": ["r²SCAN single point with electric field gradients (44 atoms, 60 k-points): 29 s on 16 vCPUs (AMD EPYC).", "r²SCAN single point (44 atoms, 60 k-points): 31 s on 16 vCPUs (AMD EPYC).", "Together these used 16 vCPU-minutes."]}}